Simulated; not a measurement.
{"formula": "K2Ca(SO4)2", "space_group": "R-3m", "property": "spin–orbit splittings at the band edges", "method": {"name": "r²SCAN with spin–orbit coupling", "program": "dft", "known_error": "In our tests on 11 semiconductors with no atom heavier than tellurium, r²SCAN's split-off energies were typically 5% under the measured ones (in Carrier and Wei, arXiv:cond-mat/0403409), while its gaps are usually too narrow, and its spin splittings have had only one test against measurement (Sakano et al., arXiv:1205.3005)."}, "notes": ["The bands, and so the gap, were made self-consistent with spin–orbit coupling, with no atom moved.", "The crystal has an inversion, which with time reversal keeps every level twofold, so no band's spins are split.", "The remaining notes are on the crystal's structure and ground state.", "The gap in r²SCAN is typically 20 to 30% too narrow, by our tests."], "structure": {"cell": {"a": 5.382, "c": 20.473}, "sites": [["K", "6c", 0, 0, 0.199], ["Ca", "3a", 0, 0, 0], ["S", "6c", 0, 0, 0.3971], ["O", "6c", 0, 0, 0.3254], ["O", "18h", 0.1505, 0.8495, 0.5786]], "relaxed_in": "r²SCAN", "starting_structure": "a calculated one, made by putting other elements into a structure from the Materials Project or the Crystallography Open Database and relaxing it with the learned potential PET-OMat"}, "values": {"r²SCAN_gap_without_the_coupling_eV": 6.77, "r²SCAN_gap_with_the_coupling_eV": 6.77, "valence_top_at": "Γ", "conduction_bottom_at": "Γ", "valence_spin_splitting_meV": 0, "valence_spin_splitting_coefficient_α_eV_Å": 0, "conduction_spin_splitting_meV": 0, "conduction_spin_splitting_coefficient_α_eV_Å": 0}, "ground_state": {"method": "r²SCAN", "program": "dft", "energy_above_hull_meV_per_atom": 4, "magnetic_order": "none"}, "notes_on_the_results": {"notes": ["Without the coupling, neither edge is a threefold level that lies clear of the other bands, so no split-off energy is given."]}, "run_times": {"this_property": ["r²SCAN+SOC single point with band energies (13 atoms, 108 k-points, with a search for the band edges over many further k-points): 7 s on 16 vCPUs (AMD EPYC)."]}}